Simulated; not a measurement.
{"formula": "Sc2WO6", "space_group": "P4_2/mnm", "property": "surface energy and band edges", "of": {"face": "(1 1 0)", "termination": "O, with 2 O at 0.15 Å beneath it as cut"}, "method": {"name": "r²SCAN on a slab, with HSE06 for the band edges that are marked so", "program": "dft", "known_error": "In our tests on ten faces, ionisation energies were on average 0.4 eV off in HSE06 and 0.8 in r²SCAN, and up to 1.1 and 1.7 too low (MgO), and seven faces' affinities 0.3 and 0.4 eV off on average, and up to 0.9 and 1.2; the surface energy is untested."}, "notes": ["The band edges are the crystal's own, and leave out the face's states in the gap.", "The cut breaks 6.4 Sc–O (2.09 Å) and 3.2 W–O (1.93 Å) bonds per nm², for the two new faces together.", "The slab is bare and stoichiometric. A learned potential (PET-OMat) chose its cut and starting positions, from which r²SCAN relaxed it, with its middle held. A reconstruction may have been missed.", "The remaining notes are on the crystal's structure and ground state.", "The gap in r²SCAN is typically 20 to 30% too narrow, by our tests.", "With spin–orbit coupling a gap in r²SCAN is usually too narrow, so it needn't be nearer the real one than the gap without."], "caution": "Some of these results are doubtful; see the notes after them.", "values": {"surface_energy_J_per_m2": 1.04, "ionisation_energy_eV": 7.54, "electron_affinity_eV": 4.63, "ionisation_energy_hse06_eV": 8.31, "electron_affinity_hse06_eV": 4.36, "gap_at_face_eV": 2.29, "filled_surface_states_above_valence_top_eV": 0.41, "empty_surface_states_below_conduction_bottom_eV": 0.21, "tensile_surface_stress_averaged_over_directions_N_per_m": 0.4, "outer_atoms_move_out_from_slab_middle_A": {"O": -0.11}}, "structure": {"cell": {"a": 4.755, "c": 9.333}, "sites": [["Sc", "4e", 0, 0, 0.3336], ["W", "2a", 0, 0, 0], ["O", "4f", 0.2875, 0.2875, 0], ["O", "8j", 0.3102, 0.3102, 0.347]], "relaxed_in": "r²SCAN", "starting_structure": "a calculated one from the Alexandria database", "slab": {"atoms": 108, "thickness_A": 20.2, "surface_cell": {"a": 6.72, "b": 9.33, "gamma": 90.0}}}, "ground_state": {"method": "r²SCAN", "program": "dft", "energy_above_hull_meV_per_atom": 9, "magnetic_order": "none"}, "notes_on_the_results": {"notes": ["The surface energy isn't converged with thickness: a thinner slab gives 0.94 J/m².", "The surface stress isn't converged with thickness: a thinner slab gives 1.2 N/m.", "The values leave out spin–orbit coupling, which takes the crystal's gap from 2.91 to 2.81 eV, and can move both band edges.", "Another cut of this face gives 0.96 J/m².", "The remaining notes are on the crystal's structure and ground state.", "The crystal lies 9 meV per atom above another structure of this formula, one built by analogy with a form of Sc₂TeO₆, in space group P321."]}, "run_times": {"this_property": ["The learned potential PET-OMat, first guess at the structure, which DFT may not use (18 atoms): 7 s on 4 vCPUs (AMD EPYC).", "The learned potential PET-OMat, screening and relaxations of candidate slabs, 3 runs (at most 128 atoms): from 54 s (1 face) to 8.2 min (13 faces) on 16 vCPUs (AMD EPYC), summing to 12 min.", "r²SCAN relaxation in a fixed cell, 8 runs (cell with vacuum): from 8 s (36 atoms, 16 k-points, 6 steps) to 64 s (90 atoms, 8 k-points, 7 steps) on 16 vCPUs, summing to 4.5 min.", "r²SCAN single point, 7 runs (cell with vacuum): from 10 s (54 atoms, 25 k-points) to 43 s (90 atoms, 15 k-points) on 16 vCPUs, summing to 2.7 min.", "r²SCAN single point, 8 runs: from 6 s (18 atoms, 75 k-points) to 40 s (72 atoms, 4 k-points, cell with vacuum) on 4 vCPUs (AMD EPYC), summing to 2.8 min.", "r²SCAN single point with band energies, 4 runs (cell with vacuum): from 18 s (54 atoms, 25 k-points, bands at 17 k-points) to 76 s (90 atoms, 15 k-points, bands at 18 k-points) on 16 vCPUs (AMD EPYC), summing to 3.5 min.", "r²SCAN single point with band energies (18 atoms, 75 k-points, bands at 1 k-point): 6 s on 4 vCPUs (AMD EPYC).", "HSE06 single point with band energies (18 atoms, 75 k-points, bands at 3 k-points): 21 s on 16 vCPUs (AMD EPYC).", "HSE06 single point, 4 runs (cell with vacuum): from 63 s (36 atoms, 9 k-points) to 19 min (72 atoms, 4 k-points) on 16 vCPUs (AMD EPYC), summing to 46 min.", "Together these used 19 vCPU-hours.", "These runs were for 4 cuts of its faces together."]}}